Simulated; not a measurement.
{"formula": "Li3AtBr2", "space_group": "Cc", "property": "relaxed structure and formation energy", "method": {"name": "r²SCAN+rVV10", "program": "our DFT code", "known_error": "On compounds with a large volume per atom in our tests, it missed measured formation enthalpies by 0.06 eV per atom and volumes by 1.7% on average."}, "notes": ["A learned potential took the relaxation's first steps, and DFT finished it. No distortion of lower symmetry was looked for, except any that an order of spins or orbitals brings, so the crystal may be unstable against one.", "The values with spin–orbit coupling rest on a further run, with no atom moved. All the others leave it out. In our tests on six compounds, our DFT code and VASP differed by 0.01 eV per atom on average in the coupling's effect on the formation energy.", "The hull is built from a list of measured and predicted phases of these elements, in the same method. Most of those were relaxed by a learned potential and then loosely by DFT, which in a few left the potential's cell as it was.", "A label such as Li1 counts that element's sites, in the structure's order.", "The formation energy is relative to bcc Li, solid At₂ (a calculated form, as the solid has never been made) and solid Br₂.", "Our list of phases has no other structure of this formula, so none was compared.", "Nearly all the compounds of At from which the hull is built are copies of like elements' compounds, so a missing competing phase is likelier than usual.", "Spin–orbit coupling, left out unless a result names it, is strong in At. In our r²SCAN tests it raised four astatides' formation energies by 0.2 eV per At atom, lowered KAtF₄'s by as much, and narrowed the astatides' gaps by up to 0.9 eV.", "Astatine has no stable isotope, so this crystal is radioactive.", "The gap in r²SCAN+rVV10 is typically 20 to 30% too narrow, by our tests.", "With spin–orbit coupling a gap in r²SCAN+rVV10 is usually too narrow, so it needn't be nearer the real one than the gap without."], "structure": {"cell": {"a": 7.428, "b": 12.855, "c": 7.401, "beta": 109.32}, "sites": [["Li", "4a", 0, 0.0823, 0], ["Li", "4a", 0.0443, 0.2312, 0.5028], ["Li", "4a", 0.0504, 0.4, 0.0355], ["At", "4a", 0.4049, 0.0883, 0.1338], ["Br", "4a", 0.4048, 0.2558, 0.6389], ["Br", "4a", 0.4064, 0.4186, 0.138]], "relaxed_in": "r²SCAN+rVV10", "before_relaxation": {"source": "a guess, made by putting other elements into another crystal's structure, with its cell estimated from like compounds, by learned potentials and a fit to DFT's volumes", "space_group": "Cc", "cell": {"a": 7.466, "b": 12.945, "c": 7.455, "beta": 109.32}, "sites": [["Li", "4a", 0, 0.083, 0], ["Li", "4a", 0.0518, 0.2273, 0.5011], ["Li", "4a", 0.0598, 0.3971, 0.0337], ["At", "4a", 0.4098, 0.089, 0.1308], ["Br", "4a", 0.4098, 0.2547, 0.64], ["Br", "4a", 0.4132, 0.4195, 0.1405]]}}, "values": {"formation_energy_eV_per_atom": -1.515, "energy_above_hull_meV_per_atom": 24, "band_gap_eV": 4.22, "gap_is_direct": true, "least_direct_gap_eV": 4.22, "density_g_per_cm3": 3.89, "volume_Å3_per_atom": 27.79, "magnetic_order": "none", "formation_energy_with_spin_orbit_eV_per_atom": -1.472, "band_gap_with_spin_orbit_eV": 3.61, "least_direct_gap_with_spin_orbit_eV": 3.61, "dimensions_of_bonding": 3, "is_polar": true, "nearest_neighbours_Å": {"Li–Br": 2.51, "Li–At": 2.81}, "neighbours": {"Li1": "3 Br (1 at 2.52, 1 at 2.53 and 1 at 2.54 Å) and 1 At at 2.84 Å [LiBr₃At tetrahedron, angles 104 to 115°]", "Li2": "3 Br (1 at 2.54 and 2 at 2.55 Å) and 1 At at 2.84 Å [LiBr₃At tetrahedron, angles 103 to 117°]", "Li3": "2 Br at 2.51 Å (120° apart) and 2 At at 2.81 and 2.84 Å [LiBr₂At₂ tetrahedron, angles 100 to 120°]", "At": "4 Li (1 at 2.81 and 3 at 2.84 Å)", "Br1": "4 Li (1 at 2.51, 1 at 2.52 and 2 at 2.55 Å)", "Br2": "4 Li (1 at 2.51, 1 at 2.53 and 2 at 2.54 Å)"}, "shortest_distances_of_other_pairs_Å": {"Li–Li": 3.93}, "lowest_mixture_of_other_formulas": [{"formula": "LiBr", "space_group": "Fm-3m", "share_of_atoms": 0.667, "formation_energy_eV_per_atom": -1.736, "structure_is_from": "the Materials Project"}, {"formula": "LiAt", "space_group": "P6_3/mmc", "share_of_atoms": 0.333, "formation_energy_eV_per_atom": -1.147, "structure_is_by_analogy": true}], "energy_above_that_mixture_meV_per_atom": 24}, "notes_on_the_results": {"notes": ["Through their 3 Br, Li1 and Li2 each share corners with 9 Li (Li–Br–Li 102 to 116°). Through its 2 Br, Li3 shares corners with 6 Li (Li–Br–Li 102 to 111°). That count leaves out At.", "The relaxed crystal is itself among the listed phases, one built by analogy with a form of Li₃IBr₂.", "No moments survive from a start with parallel spins.", "The band gap is direct, at Γ. The valence bands are as high at the zone-boundary point k = (0, 1, 0), to within 0.01 eV. Here k is in the reciprocal axes of the conventional cell."]}, "run_times": {"relaxation_and_ground_state": ["The learned potential PET-MAD, first guess at the structure, which DFT may not use (12 atoms): 8 s on 4 vCPUs (AMD EPYC).", "Our DFT code, r²SCAN+rVV10 single point, 2 runs (12 atoms, 3×3×3 k-mesh): 29 s and 91 s (spin-polarised) on 4 vCPUs (Intel Xeon).", "Our DFT code, r²SCAN+rVV10 single point (12 atoms, 5×5×5 k-mesh): 13 s on 16 vCPUs (Intel Xeon).", "Our DFT code, r²SCAN+rVV10 relaxation (12 atoms, 3×3×3 k-mesh, 8 steps): 37 s on 16 vCPUs (AMD EPYC).", "Our DFT code, r²SCAN+rVV10 single point with band energies (12 atoms, 3×3×3 k-mesh, bands at 77 k-points): 9 s on 16 vCPUs (AMD EPYC).", "Our DFT code, r²SCAN+rVV10 single point with band energies (12 atoms, 3×3×3 k-mesh, bands at 11 k-points): 58 s on 4 vCPUs (Intel Xeon).", "Our DFT code, r²SCAN+rVV10+SOC single point with band energies, 2 runs (12 atoms, 3×3×3 k-mesh): 40 s (bands at 9 k-points) and 2.3 min (with a search for the band edges over many further k-points) on 16 vCPUs.", "Together these used 76 vCPU-minutes."]}}